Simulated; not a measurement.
{"formula": "Cr2Al", "space_group": "P-3m1", "property": "electric field gradients and quadrupole couplings", "method": {"name": "r²SCAN", "program": "dft", "known_error": "In our tests on 74 crystals, none a known magnet or with a U, 83 quadrupole couplings lay typically 10% from the measured ones, but small ones can be far off, and in four salts with nearly degenerate d orbitals Fe's Mössbauer splittings were mostly 1.6 to 3 times too large."}, "notes": ["The gradients are for atoms at rest. Vzz is the tensor's principal value of largest size. A coupling is the size of eQVzz/h, for the isotope's tabulated quadrupole moment Q (Stone, IAEA, INDC(NDS)-0833, 2021).", "The gradients are those of the magnetic state, whose order, uneven filling of the orbitals or slight distortion can give a site a gradient or an asymmetry that the structure's symmetry forbids. Where it makes a site's atoms differ, the largest is given. An NQR line leaves out the hyperfine field of that order, which would split it.", "The remaining notes are on the crystal's structure and ground state.", "r²SCAN puts the magnetic metals Cr, Fe and Co too low in energy beside many of their compounds, so one that has been made can seem unstable, most of all where that element is among its competing phases.", "r²SCAN can give a metal moments that are too large, or that the real one lacks, and can choose the wrong order.", "r²SCAN's large moments on Cr made several metals' volumes over 5% too large in our tests."], "caution": "Some of these results are doubtful; see the notes after them.", "structure": {"cell": {"a": 4.226, "c": 2.61}, "sites": [["Cr", "2d", "1/3", "2/3", 0.3706], ["Al", "1a", 0, 0, 0]], "relaxed_in": "r²SCAN", "starting_structure": "a calculated one from the Alexandria database"}, "values": {"sites": {"Cr": {"Vzz_1e21_V_per_m2": -0.39, "asymmetry": 0.0, "isotope": "53Cr", "quadrupole_coupling_size_MHz": 1.42, "highest_NQR_line_MHz": 0.71}, "Al": {"Vzz_1e21_V_per_m2": 1.37, "asymmetry": 0.0, "Vzz_axis": "along c (towards a neighbouring Al)", "isotope": "27Al", "quadrupole_coupling_size_MHz": 4.87, "highest_NQR_line_MHz": 1.46}}}, "ground_state": {"method": "r²SCAN", "program": "dft", "energy_above_hull_meV_per_atom": 8, "magnetic_order": "antiferromagnetic"}, "notes_on_the_results": {"notes": ["By Löwdin's projections, Al's p orbital along the axis of Vzz holds 0.74 electrons, and the two across it 0.92 each on average. These counts move charge from anions to cations, so they compare only between sites with like neighbours, and to about 0.03 electron. In our tests an imbalance of under 0.2 electron followed the gradient poorly.", "At Cr, a coarser mesh of k-points may change the gradient by up to a quarter, or by 0.04 × 10²¹ V/m² where it is small."]}, "run_times": {"this_property": ["r²SCAN single point with electric field gradients, 2 runs (6 atoms, spin-polarised): 9 s (2,304 k-points) and 31 s (5,808 k-points) on 16 vCPUs.", "r²SCAN single point (6 atoms, 1,152 k-points, spin-polarised): 46 s on 4 vCPUs (Intel Xeon).", "Together these used 14 vCPU-minutes."]}}